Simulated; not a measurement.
{"formula": "Zn3BeS4", "space_group": "P-43m", "property": "spin–orbit splittings at the band edges", "method": {"name": "r²SCAN with spin–orbit coupling", "program": "dft", "known_error": "In our tests on 11 semiconductors with no atom heavier than tellurium, r²SCAN's split-off energies were typically 5% under the measured ones (in Carrier and Wei, arXiv:cond-mat/0403409), while its gaps are usually too narrow, and its spin splittings have had only one test against measurement (Sakano et al., arXiv:1205.3005)."}, "notes": ["The bands, and so the gap, were made self-consistent with spin–orbit coupling, with no atom moved.", "The remaining notes are on the crystal's structure and ground state.", "The gap in r²SCAN is typically 20 to 30% too narrow, by our tests."], "values": {"r²SCAN_gap_without_the_coupling_eV": 3.39, "r²SCAN_gap_with_the_coupling_eV": 3.37, "valence_top_at": "Γ", "conduction_bottom_at": "Γ", "valence_split_off_energy_eV": 0.065, "valence_spin_splitting_meV": 0, "conduction_spin_splitting_meV": 0, "conduction_spin_splitting_coefficient_α_eV_Å": "under 0.05"}, "structure": {"cell": {"a": 5.26}, "sites": [["Zn", "3c", 0, 0.5, 0.5], ["Be", "1a", 0, 0, 0], ["S", "4e", 0.2356, 0.2356, 0.2356]], "relaxed_in": "r²SCAN", "starting_structure": "a calculated one from the Alexandria database"}, "ground_state": {"method": "r²SCAN", "program": "dft", "energy_above_hull_meV_per_atom": 20, "magnetic_order": "none"}, "notes_on_the_results": {"notes": ["Without the coupling, the valence edge at Γ is a threefold level. With it, the edge there is fourfold, counting spins, and a twofold level lies 65 meV lower, which is the split-off energy.", "Without the coupling, the conduction edge isn't a threefold level that lies clear of the other bands, so it gets no split-off energy.", "Spins at the valence edge: the band's two branches lie within 1 meV of each other. At Γ the level is fourfold, or nearly, so no one linear coefficient describes it.", "Spins at the conduction edge: the band's two branches lie within 1 meV of each other. Near Γ they have no splitting that is linear in k, or one with a coefficient under 0.05 eV Å."]}, "run_times": {"this_property": ["r²SCAN+SOC single point with band energies (8 atoms, 54 k-points, with a search for the band edges over many further k-points): 10 s on 16 vCPUs (AMD EPYC)."]}}